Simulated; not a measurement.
{"formula": "TaW7", "space_group": "R-3m", "property": "relaxed structure and formation energy", "method": {"name": "r²SCAN", "program": "dft", "known_error": "On alloys and other crystals with few anions or none in our tests, it missed measured formation enthalpies by 0.05 eV per atom and volumes by 1.5% on average. Its competing phases and elements may have used one too. Put on one zero, their energies agreed within 0.13 meV per atom in nine of ten, but about one magnetic run in fifty ended in another state."}, "notes": ["A learned potential took the relaxation's first steps, and DFT finished it. No distortion of lower symmetry was looked for, except any that an order of spins or orbitals brings, so the crystal may be unstable against one.", "The values with spin–orbit coupling rest on a further run, with no atom moved. All the others leave it out.", "The hull is built from a list of measured and predicted phases of these elements, in the same method. Most of those were relaxed by a learned potential and then loosely by DFT, which in a few left the potential's cell as it was.", "In our tests the cohesive energies of 22 transition metals missed by 0.4 eV per atom on average, and a compound carries its elements' errors in proportion.", "The states at the Fermi level are averaged over about 0.1 eV.", "A label such as W1 counts that element's sites, in the structure's order.", "The formation energy is relative to bcc Ta and bcc W."], "caution": "Some of these results are doubtful; see the notes after them.", "values": {"formation_energy_eV_per_atom": -0.052, "energy_above_hull_meV_per_atom": 5, "cohesive_energy_eV_per_atom": 8.02, "band_gap_eV": 0.0, "states_at_fermi_level_per_eV_per_atom": 0.35, "unenhanced_sommerfeld_coefficient_mJ_per_K2_per_mol_of_atoms": 0.81, "density_g_per_cm3": 18.93, "volume_Å3_per_atom": 16.1, "magnetic_order": "none", "formation_energy_with_spin_orbit_eV_per_atom": -0.055, "band_gap_with_spin_orbit_eV": 0.0, "states_at_fermi_level_with_spin_orbit_per_eV_per_atom": 0.34, "dimensions_of_bonding": 3, "is_polar": false, "nearest_neighbours_Å": {"W–W": 2.73, "Ta–W": 2.76}, "neighbours": {"Ta": "13 W (7 at 2.76 to 2.77 and 6 at 3.17 to 3.20 Å) and 1 Ta at 2.79 Å", "W1": "13 W (7 at 2.73 to 2.75 and 6 at 3.17 to 3.20 Å) and 1 Ta at 2.76 Å", "W2": "13 W (7 at 2.74 to 2.76 and 6 at 3.17 to 3.20 Å) and 1 Ta at 2.76 Å", "W3": "11 W (7 at 2.75 to 2.76 and 4 at 3.17 to 3.20 Å) and 3 Ta (1 at 2.77, 1 at 3.17 and 1 at 3.20 Å)"}, "lowest_mixture_of_other_formulas": [{"formula": "TaW5", "space_group": "Cmmm", "share_of_atoms": 0.75, "formation_energy_eV_per_atom": -0.076, "structure_is_from": "Alexandria"}, {"formula": "W", "share_of_atoms": 0.25}], "energy_above_that_mixture_meV_per_atom": 5}, "structure": {"cell": {"a": 8.995, "c": 11.027}, "sites": [["Ta", "6c", 0, 0, 0.1264], ["W", "6c", 0, 0, 0.3764], ["W", "18h", 0.1659, 0.8341, 0.4579], ["W", "18h", 0.166, 0.834, 0.708]], "relaxed_in": "r²SCAN", "before_relaxation": {"source": "a calculated one from the Alexandria database", "space_group": "R-3m", "cell": {"a": 9.045, "c": 11.087}, "sites": [["Ta", "6c", 0, 0, 0.1263], ["W", "6c", 0, 0, 0.3762], ["W", "18h", 0.1659, 0.8341, 0.4579], ["W", "18h", 0.166, 0.834, 0.708]]}}, "notes_on_the_results": {"notes": ["Another structure of this formula, one from OQMD in space group P4/mmm, lies 2 meV per atom below the crystal, which counts as a tie, and has nearly the same volume.", "No lower state came from starting with parallel spins."]}, "run_times": {"relaxation_and_ground_state": ["The learned potential PET-MAD, first guess at the structure, which DFT may not use (16 atoms): 10 s on 4 vCPUs (Intel Xeon).", "r²SCAN single point, 4 runs (16 atoms): from 10 s (128 k-points, light settings) to 19 s (128 k-points, spin-polarised, light settings) on 4 vCPUs (AMD EPYC), summing to 61 s.", "r²SCAN single point (16 atoms, 500 k-points): 10 s on 16 vCPUs (AMD EPYC).", "r²SCAN relaxation (16 atoms, 128 k-points, 5 steps): 10 s on 16 vCPUs (AMD EPYC).", "r²SCAN single point with band energies (16 atoms, 196 k-points, bands at 98 k-points): 13 s on 16 vCPUs (AMD EPYC).", "r²SCAN single point with density of states (16 atoms, 108 k-points, 864-point k-mesh for the density of states): 10 s on 16 vCPUs (AMD EPYC).", "r²SCAN+SOC single point with density of states (16 atoms, 108 k-points, 864-point k-mesh for the density of states): 26 s on 16 vCPUs (AMD EPYC).", "Together these used 23 vCPU-minutes."]}}